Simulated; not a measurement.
{"formula": "Ba2BiSbO6", "space_group": "Fm-3m", "property": "spin–orbit splittings at the band edges", "method": {"name": "r²SCAN with spin–orbit coupling", "program": "dft", "known_error": "In our tests on 11 semiconductors with no atom heavier than tellurium, r²SCAN's split-off energies were typically 5% under the measured ones (in Carrier and Wei, arXiv:cond-mat/0403409), while its gaps are usually too narrow, and its spin splittings have had only one test against measurement (Sakano et al., arXiv:1205.3005)."}, "notes": ["The bands, and so the gap, were made self-consistent with spin–orbit coupling, with no atom moved.", "The crystal has an inversion, which with time reversal keeps every level twofold, so no band's spins are split.", "The remaining notes are on the crystal's structure and ground state.", "A measured crystal that otherwise matches it is reported with a distortion to a lower symmetry, which the calculated one lacks.", "A real form can lie above another if it is made at high pressure or temperature. DFT can also misrank two forms, as r²SCAN puts rutile above anatase, and hcp Co above bcc.", "With spin–orbit coupling a gap in r²SCAN is usually too narrow, so it needn't be nearer the real one than the gap without."], "caution": "The crystal's structure or ground state is in some doubt; see the notes after the results.", "structure": {"cell": {"a": 8.578}, "sites": [["Ba", "8c", 0.25, 0.25, 0.25], ["Bi", "4a", 0, 0, 0], ["Sb", "4b", 0.5, 0.5, 0.5], ["O", "24e", 0.2678, 0, 0]], "relaxed_in": "r²SCAN", "starting_structure": "a calculated one from the Materials Project"}, "values": {"r²SCAN_gap_without_the_coupling_eV": 2.21, "r²SCAN_gap_with_the_coupling_eV": 1.94, "valence_top_at": "X", "conduction_bottom_at": "L", "valence_spin_splitting_meV": 0, "valence_spin_splitting_coefficient_α_eV_Å": 0, "conduction_spin_splitting_meV": 0, "conduction_spin_splitting_coefficient_α_eV_Å": 0}, "ground_state": {"method": "r²SCAN", "program": "dft", "energy_above_hull_meV_per_atom": 7, "magnetic_order": "none"}, "notes_on_the_results": {"notes": ["Without the coupling, neither edge is a threefold level that lies clear of the other bands, so no split-off energy is given.", "The remaining notes are on the crystal's structure and ground state.", "The crystal lies 7 meV per atom above another structure of this formula, a measured one (COD 2100574) in space group R-3.", "Without spin–orbit coupling, a wide gap in r²SCAN of an oxide of Bi is typically within about 10% of the measured edge of absorption."]}, "run_times": {"this_property": ["r²SCAN+SOC single point with band energies (10 atoms, 4×4×4 k-mesh, with a search for the band edges over many further k-points): 9 s on 16 vCPUs (AMD EPYC)."]}}